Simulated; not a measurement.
{"formula": "BaSrBiMgO6", "space_group": "F-43m", "property": "plasma frequency and Fermi velocity", "method": {"name": "r²SCAN", "program": "The DFT code and BoltzTraP2 26.3.1", "known_error": "In our tests on 28 metals, its plasma frequencies missed the measured ones by 13% in the median and were mostly too high, most of all in the magnets Fe and FeSn, at 1.7 and 2.6 times the measured."}, "notes": ["BoltzTraP2 interpolated the bands from 56 irreducible k-points. The sums over the Fermi surface are at 300 K, without spin–orbit coupling. The plasma frequency is Drude's, unscreened. All electrons are taken to have one mean free path λ, which isn't calculated. Correlations that make electrons heavier are left out.", "These are the figures of the magnetic order that is given, and can change much with that order.", "The remaining notes are on the crystal's structure and ground state.", "r²SCAN can give a metal moments that are too large, or that the real one lacks, and can choose the wrong order."], "caution": "The crystal's structure or ground state is in some doubt; see the notes after the results.", "structure": {"cell": {"a": 8.257}, "sites": [["Ba", "4a", 0, 0, 0], ["Sr", "4b", 0.5, 0.5, 0.5], ["Bi", "4c", 0.25, 0.25, 0.25], ["Mg", "4d", 0.75, 0.75, 0.75], ["O", "24g", 0.5012, 0.25, 0.25]], "relaxed_in": "r²SCAN", "starting_structure": "a calculated one from the Alexandria database"}, "values": {"plasma_frequency_eV": 1.52, "rms_fermi_velocity_1e5_m_per_s": 1.46, "resistivity_times_mean_free_path_1e-16_ohm_m2": 35.9, "spin_polarisation_of_current_percent": -100}, "ground_state": {"method": "r²SCAN", "program": "dft", "energy_above_hull_meV_per_atom": 94, "magnetic_order": "ferromagnetic"}, "notes_on_the_results": {"notes": ["The mean plasma frequency is 0.02 eV for the majority spin and 1.52 eV for the minority spin, which add in squares. In these sums the two spins have 0.00 and 0.58 states per eV and atom. With one relaxation time, the current's spin polarisation is 100%, in favour of the minority spin.", "The remaining notes are on the crystal's structure and ground state.", "The crystal's carriers and moments are those of holes in its anions' p bands. A functional without exact exchange spreads such holes too far, and so can a hybrid on the same symmetric structure. A real crystal would probably trap them, on single anions or in bonds between two, and not be a magnetic metal."]}, "run_times": {"this_property": ["r²SCAN single point with band energies (10 atoms, 9×9×9 k-mesh, bands at 29 k-points, spin-polarised): 31 s on 4 vCPUs (Intel Xeon).", "r²SCAN single point with band energies, 2 runs (10 atoms, 9×9×9 k-mesh, spin-polarised): 17 s (bands at 56 k-points) and 21 s (bands at 320 k-points) on 16 vCPUs.", "BoltzTraP2, band interpolation and Boltzmann transport, 2 runs (10 atoms, 9 bands): 4 s (29 irreducible k-points) and 5 s (56 irreducible k-points) on 4 vCPUs (AMD EPYC).", "Together these used 13 vCPU-minutes."]}}